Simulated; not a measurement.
{"film": "amorphous In–Ga–Zn oxide (In:Ga:Zn = 1:2:1)", "defect": "none", "method": "Plane-wave PAW DFT in VASP 6.6.1, with the potentials In_d, Ga_d_GW, Zn, O and H, at 450 eV, in a periodic amorphous cell of about 72 metal atoms, made self-consistent at the one k-point (¼, ¼, ¼). Each run begins with a rough one in PBEsol, which in a charged cell gives a BRMIX warning, as it starts from neutral atoms. Every run is a single point at a structure that r²SCAN relaxed in our DFT code, in a cell that a learned potential had quenched. r²SCAN and LAK are meta-GGAs, and HSE06 is a screened hybrid. A quadrupole coupling, as NMR sees it, is C_Q = eQV_zz/h, where V_zz is the largest principal value in size of the electric field gradient at the nucleus, with the atoms at rest and no spin. η is that tensor's asymmetry, from 0 to 1, and near 1 the sign of C_Q means little. Q is 2.85783 for ²H, −25.58 for ¹⁷O, 772 for ¹¹⁵In, 107 for ⁷¹Ga and 122 for ⁶⁷Zn, in mb (Pyykkö, Mol. Phys. 116, 1328, 2018), the last good to 8%. The cores are frozen, so their polarisation is left out. Semicore r²SCAN frees the s and p shells under the metals' d shells, with their _sv_GW potentials at 520 eV. In, Ga and Zn count as bonded to O within 2.65, 2.35 and 2.5 Å, and to H within 2.45, 2.2 and 2.25, and H to O within 1.3.", "film's_making": "The film is modelled by 8 cubic, periodic and stoichiometric cells of 171 atoms, with no surface and no hydrogen of their own. A learned potential cooled each from a melt, at 10 K/ps from 1,900 to 700 K, at no pressure. r²SCAN relaxed the cells to zero pressure, though a cube keeps a shear stress of about 1 GPa, and aged them: it put a vacancy (neutral, and +2) or a proton at each O, or a hydride beside each metal atom, relaxed, undid that and relaxed again, and kept any form that was over 0.04 eV lower with no O–O or metal–metal bond. A wider search can still find lower ones. A sputtered or ALD film isn't made so, and its structure may differ.", "known_errors": "Against PySCF's r²SCAN with all electrons in 11 small molecules, the gradients at In, Ga and Zn were on average 10 to 12% too small with the usual potentials, and 2 to 4% with semicore ones, which free the next s and p shells. With either they were about 4% too small at O, and 3% too large at H. In four cells of amorphous InGaZnO₄, semicore potentials raised In's by 10%, Ga's by 9% and Zn's by 4%. No value here is corrected for that. In five defects' cells with the usual potentials, a cutoff of 600 eV or four k-points moved an element's in r²SCAN by under 1% on average. No larger cell was tried, and no second code has repeated a film.", "lab_check": "Against seven measured couplings of Zn, Ga and O in crystalline oxides and hydroxides, r²SCAN's median miss was 20%, which misses our bar of 15%, LAK's 20% and HSE06's 18%. r²SCAN's were 20 to 26% too small at three Ga, 43% at the one Zn, and up to 17% too large at three O. With semicore potentials, which we tried afterwards, its median miss was 18%. We found none at In or H, or in a film.", "series": "Quadrupole couplings: perfect cells of amorphous In–Ga–Zn oxide (In:Ga:Zn = 1:2:1)", "cell": {"name": "cell 6", "atoms": "In18 Ga36 Zn18 O99", "side_Å": 13.02, "film's_density_g/cm³": 5.66}, "¹¹⁵In": {"columns": "the atom (and its neighbours), its shortest and longest bonds in Å, C_Q in MHz in r²SCAN, LAK, HSE06 and semicore r²SCAN, and η in r²SCAN", "rows": ["0 (5 O) 2.02 2.25 -235 -232 -248 -248 0.21", "1 (6 O) 2.15 2.30 199 196 209 219 0.34", "2 (5 O) 2.11 2.34 198 195 212 225 0.81", "3 (6 O) 2.08 2.48 -248 -247 -260 -262 0.54", "4 (6 O) 2.08 2.34 208 207 219 223 0.66", "5 (5 O) 2.06 2.39 -323 -320 -343 -342 0.18", "6 (6 O) 2.13 2.34 162 160 170 186 0.09", "7 (6 O) 2.12 2.30 185 183 194 212 0.95", "8 (5 O) 2.01 2.27 -153 -151 -164 -158 0.15", "9 (6 O) 2.07 2.50 382 380 399 410 0.64", "10 (5 O) 2.02 2.35 173 170 181 193 0.53", "11 (5 O) 2.05 2.33 -162 -160 -172 -188 0.80", "12 (6 O) 2.07 2.38 -215 -215 -228 -241 0.29", "13 (6 O) 2.18 2.28 150 148 159 171 0.70", "14 (4 O) 2.02 2.06 -180 -177 -191 -196 0.45", "15 (5 O) 2.07 2.39 185 184 194 174 0.68", "16 (5 O) 2.05 2.20 338 335 354 374 0.63", "17 (6 O) 2.11 2.32 -212 -209 -223 -221 0.86"], "mean_size_of_C_Q_MHz": {"all": {"r²SCAN": 217, "LAK": 215, "HSE06": 229, "semicore r²SCAN": 236}, "the 8 with 5 O": {"r²SCAN": 221, "LAK": 218, "HSE06": 233, "semicore r²SCAN": 238}, "the 9 with 6 O": {"r²SCAN": 218, "LAK": 216, "HSE06": 229, "semicore r²SCAN": 238}}}, "⁷¹Ga": {"columns": "the atom (and its neighbours), its shortest and longest bonds in Å, C_Q in MHz in r²SCAN, LAK, HSE06 and semicore r²SCAN, and η in r²SCAN", "rows": ["18 (4 O) 1.80 1.94 -21.5 -21.4 -22.5 -23.4 0.87", "19 (4 O) 1.79 1.95 -23.7 -23.8 -24.9 -26.5 0.53", "20 (4 O) 1.83 1.88 10.5 10.5 10.9 11.2 0.70", "21 (4 O) 1.83 2.00 27.3 27.6 28.3 29.3 0.59", "22 (4 O) 1.82 1.92 11.5 11.6 12.2 -12.7 0.98", "23 (4 O) 1.83 1.84 16.3 16.3 17.0 17.7 0.61", "24 (5 O) 1.83 2.08 -19.4 -19.7 -20.1 -20.7 0.81", "25 (4 O) 1.81 1.88 -16.8 -16.9 -17.3 -18.5 0.98", "26 (4 O) 1.82 1.92 24.6 24.7 25.4 26.7 0.84", "27 (4 O) 1.84 1.91 24.3 24.4 24.9 27.0 0.36", "28 (5 O) 1.90 1.99 -13.3 -13.3 -13.6 -14.6 0.84", "29 (4 O) 1.81 1.94 18.3 18.4 18.9 19.9 0.44", "30 (4 O) 1.83 1.90 14.5 14.4 15.0 15.7 0.87", "31 (4 O) 1.82 1.89 24.2 24.2 25.0 26.5 0.29", "32 (5 O) 1.85 2.14 17.0 17.3 17.7 18.1 0.46", "33 (5 O) 1.83 2.26 -17.6 -17.8 -18.5 -19.3 0.54", "34 (4 O) 1.81 1.91 18.3 18.4 18.9 20.1 0.35", "35 (4 O) 1.82 1.89 13.7 13.7 14.5 14.8 0.60", "36 (4 O) 1.81 1.87 15.7 15.6 16.3 17.3 0.71", "37 (4 O) 1.81 1.88 12.1 12.1 12.4 13.3 0.73", "38 (4 O) 1.80 1.85 -8.8 -8.7 -9.0 -9.7 0.81", "39 (4 O) 1.84 1.91 33.0 33.1 34.3 35.8 0.53", "40 (4 O) 1.83 1.88 -9.7 -9.6 -10.2 -10.8 0.15", "41 (4 O) 1.81 1.89 14.4 14.3 14.9 16.0 0.41", "42 (4 O) 1.81 1.88 21.0 20.8 21.6 22.7 0.08", "43 (4 O) 1.84 1.93 22.8 22.9 23.5 24.3 0.89", "44 (5 O) 1.84 1.94 8.0 8.1 8.2 8.6 0.65", "45 (4 O) 1.78 1.87 31.8 31.7 32.7 34.4 0.69", "46 (4 O) 1.82 1.85 11.0 11.0 11.3 12.1 0.45", "47 (4 O) 1.82 1.90 13.7 13.7 14.2 14.9 0.18", "48 (4 O) 1.82 1.85 18.5 18.4 19.1 19.9 0.68", "49 (4 O) 1.82 1.88 14.1 14.0 14.6 15.4 0.83", "50 (5 O) 1.82 2.28 26.0 26.3 26.8 -27.6 0.98", "51 (4 O) 1.82 1.90 16.3 16.3 16.9 17.7 0.89", "52 (4 O) 1.81 1.87 10.7 10.6 11.1 11.4 0.47", "53 (4 O) 1.82 1.89 -15.0 -15.0 -16.0 -16.4 0.50"], "mean_size_of_C_Q_MHz": {"all": {"r²SCAN": 17.6, "LAK": 17.7, "HSE06": 18.3, "semicore r²SCAN": 19.2}, "the 30 with 4 O": {"r²SCAN": 17.8, "LAK": 17.8, "HSE06": 18.5, "semicore r²SCAN": 19.4}, "the 6 with 5 O": {"r²SCAN": 16.9, "LAK": 17.1, "HSE06": 17.5, "semicore r²SCAN": 18.2}}}, "⁶⁷Zn": {"columns": "the atom (and its neighbours), its shortest and longest bonds in Å, C_Q in MHz in r²SCAN, LAK, HSE06 and semicore r²SCAN, and η in r²SCAN", "rows": ["54 (4 O) 1.91 2.03 13.9 14.2 14.2 13.9 0.89", "55 (4 O) 1.98 2.01 26.0 26.5 26.2 27.2 0.24", "56 (4 O) 1.84 2.14 -32.8 -33.0 -34.3 -33.3 0.65", "57 (4 O) 1.91 2.04 -15.7 -15.9 -16.3 -16.1 0.89", "58 (5 O) 1.93 2.48 -14.2 -14.5 -14.9 -15.6 0.53", "59 (4 O) 1.93 1.97 13.2 13.2 13.5 13.6 0.56", "60 (4 O) 1.91 2.10 23.5 24.0 24.1 23.9 0.57", "61 (4 O) 1.90 2.04 24.7 25.0 25.0 25.6 0.56", "62 (4 O) 1.93 2.12 41.3 42.1 41.5 43.0 0.41", "63 (4 O) 1.95 2.11 25.7 26.2 26.1 26.7 0.38", "64 (5 O) 1.96 2.33 9.7 9.9 10.0 9.1 0.21", "65 (4 O) 1.89 2.44 40.2 40.9 40.8 41.7 0.23", "66 (4 O) 1.93 2.02 -13.4 -13.7 -14.0 -14.5 0.61", "67 (5 O) 2.02 2.20 8.4 8.6 8.5 8.7 0.92", "68 (4 O) 1.91 1.97 15.2 15.4 15.6 15.8 0.95", "69 (4 O) 1.89 2.23 27.4 27.9 27.8 28.4 0.71", "70 (5 O) 1.93 2.15 23.6 24.3 23.8 24.8 0.47", "71 (5 O) 2.00 2.14 22.4 23.0 22.6 22.9 0.56"], "mean_size_of_C_Q_MHz": {"all": {"r²SCAN": 21.7, "LAK": 22.1, "HSE06": 22.2, "semicore r²SCAN": 22.5}, "the 13 with 4 O": {"r²SCAN": 24.1, "LAK": 24.5, "HSE06": 24.6, "semicore r²SCAN": 24.9}, "the 5 with 5 O": {"r²SCAN": 15.7, "LAK": 16.1, "HSE06": 16.0, "semicore r²SCAN": 16.2}}}, "¹⁷O": {"columns": "the atom (and its neighbours), its shortest and longest bonds in Å, C_Q in MHz in r²SCAN, LAK, HSE06 and semicore r²SCAN, and η in r²SCAN", "rows": ["72 (InGaZn) 1.83 2.08 6.19 5.73 6.41 6.19 0.35", "73 (In3) 2.07 2.12 4.87 4.44 5.18 4.87 0.71", "74 (In2GaZn) 2.12 2.22 4.37 4.10 4.60 4.36 0.11", "75 (In2Zn2) 2.00 2.33 1.65 1.49 1.81 1.64 0.82", "76 (Ga2Zn) 1.85 1.91 4.87 4.49 5.03 4.88 0.66", "77 (In2Ga) 1.82 2.18 5.26 4.93 5.52 5.26 0.38", "78 (In2Ga2) 1.94 2.35 2.52 2.38 2.57 2.53 0.41", "79 (GaZn2) 1.80 1.93 5.15 4.84 5.32 5.15 0.61", "80 (InGa2) 1.85 2.07 5.91 5.42 6.18 5.93 0.08", "81 (In2Zn2) 2.04 2.22 -1.94 1.84 -2.13 -1.94 0.96", "82 (In2Zn2) 2.00 2.30 1.69 1.59 1.77 1.69 0.33", "83 (In2Ga) 1.84 2.32 5.17 4.87 5.37 5.18 0.30", "84 (In3) 2.08 2.15 4.51 4.15 4.75 4.50 0.40", "85 (Ga2Zn) 1.84 1.97 5.08 4.79 5.23 5.09 0.46", "86 (InGa2) 1.83 2.14 -4.65 -4.36 -4.80 -4.67 0.90", "87 (Ga2Zn) 1.83 2.02 5.29 4.91 5.49 5.30 0.59", "88 (In2Zn) 1.91 2.07 4.13 3.68 4.41 4.13 0.50", "89 (InGa2) 1.83 2.08 4.90 4.48 5.15 4.91 0.26", "90 (Ga2Zn) 1.82 2.00 4.93 4.50 5.14 4.95 0.80", "91 (In3Zn) 1.95 2.33 3.05 2.91 3.07 3.02 0.49", "92 (InGa2) 1.85 2.10 6.94 6.58 7.12 6.94 0.06", "93 (InGa2Zn) 1.90 2.39 2.50 2.30 2.67 2.52 0.67", "94 (InGa2) 1.85 2.23 -3.80 -3.55 -3.97 -3.82 0.77", "95 (GaZn2) 1.82 1.96 4.50 4.29 4.62 4.49 0.78", "96 (InGa2Zn) 1.88 2.21 -2.41 -2.29 -2.52 -2.42 0.96", "97 (InGa2) 1.83 2.14 4.76 4.42 5.01 4.77 0.38", "98 (InGaZn2) 1.92 2.19 -1.90 -1.78 -1.95 -1.88 0.65", "99 (InGaZn) 1.84 2.07 4.84 4.38 5.05 4.84 0.19", "100 (InGaZn) 1.81 2.48 -4.47 -4.15 -4.76 -4.48 0.78", "101 (InGaZn) 1.78 2.02 6.10 5.76 6.26 6.10 0.68", "102 (InGaZn2) 1.92 2.15 2.86 2.67 2.99 2.87 0.94", "103 (InGaZn2) 1.86 2.34 2.30 2.10 2.42 2.31 0.75", "104 (InGaZn2) 1.88 2.48 -1.90 1.71 1.94 1.89 0.99", "105 (InGa2) 1.82 2.21 5.20 4.98 5.34 5.21 0.45", "106 (InGa2) 1.85 2.18 5.63 5.12 5.91 5.63 0.26", "107 (InGa2) 1.86 2.21 4.47 4.25 4.63 4.48 0.33", "108 (In2GaZn) 1.87 2.50 2.52 -2.38 2.62 2.53 1.00", "109 (Ga2Zn) 1.85 1.97 5.50 5.15 5.70 5.52 0.46", "110 (InGaZn) 1.81 2.06 -4.91 -4.59 -5.17 -4.91 0.90", "111 (InGa2) 1.82 2.10 5.59 5.21 5.81 5.60 0.43", "112 (Ga3) 1.87 1.89 6.32 5.92 6.51 6.33 0.18", "113 (Ga2Zn) 1.84 2.14 -4.62 -4.42 -4.76 -4.63 0.90", "114 (InGa2) 1.81 2.08 4.85 4.40 5.09 4.86 0.18", "115 (InGa2Zn) 1.91 2.44 -3.69 -3.63 -3.76 -3.70 0.73", "116 (Ga3) 1.82 2.08 5.16 4.70 5.38 5.17 0.71", "117 (InGa2) 1.83 2.19 5.80 5.41 6.01 5.81 0.20", "118 (InGa2) 1.81 2.18 4.81 4.46 5.02 4.82 0.75", "119 (InGa2) 1.81 2.30 5.19 4.79 5.42 5.20 0.10", "120 (Ga3) 1.80 1.94 5.08 4.66 5.30 5.11 0.69", "121 (InGa2) 1.84 2.39 5.38 5.08 5.59 5.41 0.22", "122 (Ga2Zn) 1.81 2.01 5.24 4.75 5.43 5.25 0.70", "123 (Ga3) 1.86 1.92 6.17 5.84 6.33 6.18 0.19", "124 (Ga2Zn2) 1.88 2.23 3.91 3.70 4.03 3.91 0.28", "125 (Ga2Zn) 1.83 1.94 4.07 3.81 4.22 4.07 0.83", "126 (Ga2Zn) 1.83 1.99 -4.80 -4.65 -4.95 -4.82 0.84", "127 (Ga2Zn) 1.84 2.02 4.16 3.91 4.30 4.17 0.10", "128 (InGaZn) 1.81 2.13 3.79 3.53 3.96 3.80 0.45", "129 (Ga2Zn) 1.83 2.03 4.57 4.36 4.69 4.59 0.33", "130 (In2Ga) 1.85 2.11 3.65 3.50 3.79 3.65 0.20", "131 (In3Ga) 1.84 2.34 3.05 2.89 3.13 3.05 0.88", "132 (InGaZn) 1.83 2.13 4.75 4.40 4.97 4.77 0.85", "133 (GaZn3) 1.88 2.11 4.91 4.71 5.01 4.89 0.66", "134 (InGa2Zn) 1.87 2.25 1.64 1.63 1.64 1.64 0.89", "135 (In2Ga2) 1.89 2.34 -2.75 -2.60 -2.81 -2.76 0.55", "136 (GaZn2) 1.82 1.93 4.83 4.61 4.93 4.83 0.55", "137 (InGa2) 1.84 2.15 4.17 3.87 4.36 4.19 0.38", "138 (InGa2) 1.82 2.20 4.08 3.91 4.15 4.09 0.60", "139 (Ga2Zn) 1.82 1.97 -4.12 -3.93 -4.29 -4.15 0.85", "140 (InGa2) 1.85 2.20 2.87 2.50 3.11 2.89 0.61", "141 (In2Zn2) 1.96 2.10 -2.17 -2.08 -2.25 -2.13 0.65", "142 (Ga2Zn) 1.81 1.95 4.85 4.40 5.09 4.87 0.11", "143 (InGa2) 1.86 2.08 4.73 4.32 4.98 4.75 0.07", "144 (Ga2Zn) 1.82 1.98 5.94 5.51 6.09 5.94 0.34", "145 (InGaZn) 1.79 2.14 5.85 5.56 6.02 5.85 0.52", "146 (InGaZn) 1.82 2.04 5.60 5.26 5.80 5.60 0.38", "147 (InGaZn) 1.82 2.05 4.98 4.63 5.14 4.97 0.57", "148 (In2Ga) 1.84 2.13 5.89 5.47 6.14 5.89 0.24", "149 (InGaZn) 1.84 2.15 4.71 4.31 4.89 4.71 0.53", "150 (InGa2) 1.82 2.28 4.33 4.03 4.50 4.35 0.72", "151 (In2GaZn) 1.89 2.27 1.48 1.39 1.62 1.50 0.71", "152 (InGaZn) 1.84 2.05 5.32 4.90 5.53 5.32 0.55", "153 (InGaZn2) 1.82 2.17 2.41 2.32 2.51 2.41 0.83", "154 (Ga3) 1.83 1.99 5.73 5.35 5.92 5.74 0.31", "155 (Ga2Zn) 1.85 2.07 4.55 4.16 4.80 4.57 0.30", "156 (InGa2) 1.86 2.14 5.45 5.04 5.67 5.45 0.18", "157 (InGa2Zn) 1.89 2.16 -2.66 -2.49 -2.82 -2.66 0.80", "158 (InGa2) 1.85 2.06 5.85 5.41 6.10 5.86 0.47", "159 (In2GaZn) 1.86 2.38 -3.55 -3.37 -3.70 -3.56 0.23", "160 (InGa3) 1.93 2.26 2.15 2.07 2.23 2.16 0.76", "161 (InGaZn) 1.85 2.27 5.32 4.93 5.54 5.33 0.88", "162 (InGa2) 1.82 2.26 5.34 4.99 5.53 5.36 0.63", "163 (InGaZn) 1.82 2.09 4.87 4.47 5.08 4.88 0.44", "164 (GaZn2) 1.82 1.93 5.80 5.35 5.98 5.80 0.28", "165 (InGaZn) 1.88 2.14 2.03 1.87 2.17 2.03 0.87", "166 (InGa2Zn) 1.85 2.33 4.02 3.86 4.12 4.03 0.36", "167 (In2GaZn) 1.86 2.35 -3.49 -3.37 -3.60 -3.49 0.53", "168 (InGa2Zn) 1.88 2.30 -3.17 -3.12 -3.16 -3.18 0.29", "169 (In2Zn) 1.89 2.15 5.77 5.38 5.98 5.77 0.22", "170 (InGaZn) 1.85 2.11 5.37 4.93 5.60 5.36 0.67"], "mean_size_of_C_Q_MHz": {"all": {"r²SCAN": 4.35, "LAK": 4.07, "HSE06": 4.52, "semicore r²SCAN": 4.36}, "the 71 with 3 metals": {"r²SCAN": 4.99, "LAK": 4.64, "HSE06": 5.19, "semicore r²SCAN": 5.0}, "the 28 with 4 metals": {"r²SCAN": 2.74, "LAK": 2.6, "HSE06": 2.84, "semicore r²SCAN": 2.74}}}, "run_times": ["r²SCAN ground state, with core levels and field gradients, in VASP (171 atoms): 1,251 s on 16 vCPUs (AMD EPYC).", "LAK ground state, with core levels and field gradients, in VASP (171 atoms): 949 s on 16 vCPUs (Intel Xeon).", "HSE06 ground state, with core levels and field gradients, in VASP (171 atoms): 5,064 s on 16 vCPUs (Intel Xeon).", "semicore r²SCAN ground state, with core levels and field gradients, in VASP (171 atoms): 3,911 s on 16 vCPUs (AMD EPYC)."]}